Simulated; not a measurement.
{"material": "A free film of brookite (Pbca) TiO2 with (001) faces, 6 layers of cations thick, at its crystal's own lattice, with 2 × (HF taken up) on each face of the cell", "series": ["A free film of brookite (Pbca) TiO2 with (001) faces, 6 layers of cations thick, at its crystal's own lattice, with both faces ended alike. What changes is the ending.", "A free film of brookite (Pbca) TiO2 with (001) faces, 6 layers of cations thick, at its crystal's own lattice, with n × (HF taken up) on each face of the cell. What changes is the number n."], "method": "Plane-wave PAW DFT in VASP 6.6.1, with static nuclei and a 600 eV cutoff, on a neutral periodic film of Ti24O48F4H4 with 14 Å of vacuum and a dipole correction. It was cut from the crystal's r²SCAN+rVV10 structure (indexed on a cell of 9.167, 5.441 and 5.123 Å at 90.0°, 90.0° and 90.0°), with a face of 5.441 × 9.167 Å at 90.0°. Energies are on a 2×1 k-mesh that is shifted off Γ. Levels are on a 2×2 one with Γ, which can miss a band's edge, and so are HSE06's energies, as differences from r²SCAN+rVV10's. One-shot HSE06 is HSE06's energy and levels on r²SCAN+rVV10's orbitals, without self-consistency. There is no vibrational energy, substrate or electrode. The learned potential PET-MAD, with an electrostatic term of ours, relaxed 770 arrangements of a face on 2 cuts of the crystal, with the inside held, and then 64 whole films. With its steps, r²SCAN+rVV10 relaxed 8 structures, and this is the lowest that keeps the phase. The others ended +0.02, +0.03, +0.04, +0.04, +0.08, +0.15 and +0.19 eV from it. No larger cell was searched, and no other phase unless the film fell into it. Every atom was free, with no symmetry. The other functionals' values are single points on that structure and on its crystal's. By our own marks, a film keeps its phase if at most a twentieth of its middle layers' bonds break, as few are new, and as vectors they lie within 0.35 Å of the crystal's on average. A bond that moves by over 1.2 Å counts as broken.", "known_errors": ["We have no measured energy for this sort of ending.", "The crystals' ionisation energies in HSE06, one-shot or self-consistent, against 9 from photoemission on oxides and GaN: 7% off on average (our mark is 10%), and 3 are too large in size; the changes between them are 71% off (mark 50%), and 24 of 27 go the right way. This missed our marks.", "A search with twice the effort, from another seed, found a lower form, by over 0.02 J/m², in 3 of 34 films with an ending or moved ions that keep their phase. The largest gain was 0.09 J/m², or 8% of their mean surface energy.", "The records give the forms so found, but a film with no such start may have missed as much.", "With hydrogen on the faces, the levels depend on which of several nearly tied arrangements is lowest. In 33 of our first 94 watered films with several forms, those within 0.1 eV of each other differed by over 0.5 eV in the vacuum's step, and by up to 1.9 eV, or 30% of an ionisation energy.", "In PBEsol, Quantum ESPRESSO's energies for each area differ from VASP's by 1.1% on average, in 82 of our bare films.", "On average over the 83 of our bare TiO2 films that had both, one-shot HSE06 differs from self-consistent HSE06 by 1.2% in the energy for each area, -0.04 eV (-0.4%) in the ionisation energy and +0.40 eV (+10.1%) in the gap.", "All these functionals put the anatase, brookite and α-PbO₂-type crystals under rutile, but calorimetry has the first two 27 and 7 meV per cation over it (Ranade et al., 2002), so comparisons of TiO2's phases are biased against rutile."], "thickness_at_the_crystal's_density_nm": 1.54, "r²SCAN+rVV10_phase": "Of the 72 bonds that its middle has as cut, it has broken 0, and it has made 0 new. As vectors they lie 0.04 Å from the crystal's. The coordination there is 5.7. So it keeps its phase.", "energies": {"about": "The film's energy over that of its crystal and the gases, for the area of its two faces, so it's their mean. The cell takes up 4 HF, as free molecules at 0 K.", "surface_energy_J_per_m2": {"r²SCAN+rVV10": 0.184, "r²SCAN": 0.046, "PBEsol": 0.017, "LDA": 0.001, "one-shot HSE06": 0.043}, "the_compound's_usual_phase": "rutile (P4₂/mnm)", "the_film's_energy_over_that_phase's_crystal_and_the_gases_meV_per_cation": {"r²SCAN+rVV10": 31.9, "r²SCAN": -16.7, "PBEsol": -37.5, "LDA": -31.4, "one-shot HSE06": -31.5}, "its_own_crystal's_part_of_that_meV_per_cation": {"r²SCAN+rVV10": -15.8, "r²SCAN": -28.7, "PBEsol": -41.9, "LDA": -31.7, "one-shot HSE06": -42.7}, "coverage": "4.01 × (HF taken up) per nm²", "energy_of_the_change_from_the_bare_film_eV": {"for": "each (HF taken up)", "r²SCAN+rVV10": -1.759, "r²SCAN": -1.532, "PBEsol": -1.39, "LDA": -1.892, "one-shot HSE06": -1.163, "methods_agree_on_the_sign": "yes"}}, "r²SCAN+rVV10_stress": {"about": "The film's stress beyond its crystal's, as the mean of its two faces. It's positive where a face would shrink, and x is along the cell's first axis.", "surface_stress_N_per_m": {"xx": 0.28, "yy": -0.63, "xy": 0.02}}, "levels_eV": {"the_top's_vacuum_over_the_bottom's": {"r²SCAN+rVV10": 0.0, "r²SCAN": 0.0, "PBEsol": 0.0, "LDA": 0.0}, "about_the_edges": "Against the vacuum beside each face. The film's own edges are its last filled and first empty levels, wherever in the film they lie. The crystal's edges are those of the bulk, placed by the mean potential at the middle layers' cations, so they leave out surface states and confinement.", "the_film's_own_edges": {"r²SCAN+rVV10": {"top": {"ionisation_energy": 7.97, "electron_affinity": 5.25}, "bottom": {"ionisation_energy": 7.97, "electron_affinity": 5.26}, "gap": 2.72}, "one-shot HSE06": {"top": {"ionisation_energy": 8.67, "electron_affinity": 4.41}, "bottom": {"ionisation_energy": 8.67, "electron_affinity": 4.41}, "gap": 4.26}}, "the_crystal's_edges": {"r²SCAN+rVV10": {"top": {"ionisation_energy": 8.0, "electron_affinity": 5.28}, "bottom": {"ionisation_energy": 8.0, "electron_affinity": 5.28}, "gap": 2.72}, "one-shot HSE06": {"top": {"ionisation_energy": 8.69, "electron_affinity": 4.45}, "bottom": {"ionisation_energy": 8.69, "electron_affinity": 4.45}, "gap": 4.24}}, "change_in_the_crystal's_ionisation_energy_from_the_bare_film_as_the_faces'_mean": {"r²SCAN+rVV10": -0.83, "one-shot HSE06": -0.84, "methods_agree_on_the_sign": "yes"}}, "r²SCAN+rVV10_structure": {"about": "Coordinations are Hoppe's effective ones, with their weighted bond lengths. An anion's charge is Bader's, with its hydrogens'. A face's anions are those down to 1.2 Å under its outer layer of cations. As cut, each layer has cations at more than one height, and the spacings are between the layers' mean heights, not between single planes.", "space_group_within_0.05_A": "P2_1/c", "its_cut_leaves_two_like_faces": true, "the_crystal": {"coordination": 5.8, "bond_A": 1.943, "bader_charge_e": 2.35, "anions": ["16 O on 3 cations at 1.96 Å, -1.18 e"]}, "layers_of_cations_from_the_top": {"coordination": [4.8, 5.7, 5.7, 5.7, 5.7, 4.8], "bond_A": [1.893, 1.94, 1.943, 1.943, 1.94, 1.893], "bader_charge_e": [2.33, 2.35, 2.35, 2.35, 2.35, 2.33]}, "spacings_between_them_A": [2.572, 2.567, 2.552, 2.567, 2.572], "their_changes_from_the_crystal's_percent": [0.4, 0.2, -0.4, 0.2, 0.4], "each_face's_anions_and_any_foreign_ones_inside": {"top": ["2 F on 1 cation at 1.84 Å, -0.68 e", "2 O on 2 cations at 1.81 Å, -1.06 e", "4 O on 3 cations at 1.98 Å, -1.16 e", "2 OH on 2 cations at 2.01 Å, -0.60 e"], "bottom": ["2 F on 1 cation at 1.84 Å, -0.68 e", "2 O on 2 cations at 1.81 Å, -1.06 e", "4 O on 3 cations at 1.98 Å, -1.16 e", "2 OH on 2 cations at 2.01 Å, -0.60 e"]}, "cell_A": [[5.441, 0.0, 0.0], [0.0, 9.167, 0.0], [0.0, 0.0, 29.5]], "fractional_positions": {"O": "0.8526 0.7294 0.7623; 0.3527 0.7697 0.7623; 0.8715 0.0181 0.7340; 0.3717 0.4809 0.7339; 0.8530 0.5085 0.7063; 0.3530 0.9905 0.7063; 0.0993 0.7686 0.6780; 0.5992 0.7301 0.6779; 0.3935 0.2679 0.6676; 0.8934 0.2312 0.6675; 0.6524 0.0094 0.6430; 0.1522 0.4894 0.6429; 0.6485 0.5068 0.6184; 0.1488 0.9920 0.6184; 0.8866 0.7283 0.5927; 0.3867 0.7708 0.5927; 0.6099 0.2288 0.5810; 0.1101 0.2697 0.5809; 0.8462 0.0087 0.5553; 0.3464 0.4900 0.5552; 0.8468 0.5087 0.5317; 0.3467 0.9902 0.5316; 0.1050 0.7695 0.5061; 0.6048 0.7289 0.5060; 0.3900 0.2697 0.4940; 0.8898 0.2292 0.4939; 0.6482 0.0085 0.4683; 0.1481 0.4900 0.4683; 0.6485 0.5087 0.4447; 0.1486 0.9899 0.4447; 0.8847 0.7290 0.4190; 0.3848 0.7699 0.4189; 0.6082 0.2279 0.4073; 0.1083 0.2704 0.4072; 0.8460 0.0067 0.3816; 0.3463 0.4919 0.3815; 0.8426 0.5094 0.3570; 0.3424 0.9894 0.3570; 0.1015 0.7675 0.3325; 0.6013 0.7309 0.3324; 0.3958 0.2687 0.3221; 0.8957 0.2300 0.3220; 0.6420 0.0082 0.2937; 0.1418 0.4902 0.2937; 0.6231 0.5180 0.2660; 0.1233 0.9806 0.2660; 0.6421 0.2291 0.2378; 0.1422 0.2693 0.2377", "F": "0.1039 0.2559 0.7495; 0.6040 0.2430 0.7495; 0.3913 0.7560 0.2504; 0.8913 0.7426 0.2504", "H": "0.9659 0.1041 0.7445; 0.4661 0.3949 0.7444; 0.5287 0.6039 0.2556; 0.0291 0.8947 0.2555", "Ti": "0.0785 0.8437 0.7354; 0.5785 0.6553 0.7354; 0.0955 0.3754 0.6995; 0.5956 0.1237 0.6995; 0.3950 0.8789 0.6487; 0.8951 0.6199 0.6486; 0.9011 0.1334 0.6119; 0.4010 0.3653 0.6118; 0.5880 0.6296 0.5625; 0.0880 0.8694 0.5625; 0.0956 0.3726 0.5240; 0.5957 0.1263 0.5239; 0.3992 0.8724 0.4760; 0.8993 0.6261 0.4760; 0.9069 0.1293 0.4375; 0.4069 0.3691 0.4375; 0.5938 0.6335 0.3881; 0.0937 0.8653 0.3881; 0.0998 0.3788 0.3514; 0.5999 0.1199 0.3513; 0.3992 0.8751 0.3005; 0.8993 0.6234 0.3005; 0.4163 0.3435 0.2646; 0.9163 0.1550 0.2646"}}, "notes_on_the_results": {"doubts": ["The bare film that its change counts from lies on another cut of the crystal, so that change includes rearranging the film from one cut to the other."]}, "run_times": ["a crystal's r²SCAN+rVV10 relaxation in VASP, with steps from PET-MAD (24 atoms): 976 s on 16 vCPUs (Intel Xeon).", "a search of the faces with the learned potential PET-MAD, 7 runs (72 to 80 atoms): 166 to 376 s each on 16 vCPUs (AMD EPYC, Intel Xeon).", "a film's r²SCAN+rVV10 relaxation in VASP, with steps from PET-MAD, 14 runs (72 to 80 atoms): 857 to 2,131 s each on 16 vCPUs (AMD EPYC, Intel Xeon).", "relaxations with the learned potential PET-MAD, 5 runs (72 to 80 atoms): 18 to 34 s each on 8 vCPUs (AMD EPYC, Intel Xeon).", "a film's single points in VASP, in r²SCAN+rVV10, r²SCAN, PBEsol and the LDA, with Bader's charges by critic2, 2 runs (72 to 80 atoms): 2,976 to 3,238 s each on 16 vCPUs (AMD EPYC).", "a film's one-shot HSE06 single point in VASP, after one in r²SCAN+rVV10, 2 runs (72 to 80 atoms): 1,292 to 2,185 s each on 32 vCPUs (AMD EPYC, Intel Xeon).", "a crystal's single points in VASP, in r²SCAN+rVV10, r²SCAN, PBEsol and the LDA, with Bader's charges by critic2, 2 runs (6 to 24 atoms): 170 to 580 s each on 8 vCPUs (AMD EPYC).", "a crystal's one-shot HSE06 single point in VASP, after one in r²SCAN+rVV10, 2 runs (24 atoms): 318 to 511 s each on 16 vCPUs (AMD EPYC).", "a crystal's single points in VASP, in r²SCAN+rVV10, r²SCAN, PBEsol and the LDA, with Bader's charges by critic2 (24 atoms): 640 s on 16 vCPUs (AMD EPYC).", "a crystal's r²SCAN+rVV10 relaxation in VASP, with steps from PET-MAD (6 atoms): 218 s on 8 vCPUs (AMD EPYC).", "a crystal's one-shot HSE06 single point in VASP, after one in r²SCAN+rVV10 (6 atoms): 351 s on 8 vCPUs (AMD EPYC).", "a molecule's r²SCAN+rVV10 relaxation in VASP, and its single points in the other functionals (2 atoms): 496 s on 16 vCPUs (AMD EPYC)."]}